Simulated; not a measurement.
{"formula": "BaY2ZnO5", "space_group": "Pnma", "property": "effective masses", "method": {"name": "r²SCAN without spin–orbit coupling or phonons, as the bare bands' conductivity masses, averaged over each edge's carriers at 300 K", "program": "The DFT code and BoltzTraP2 26.3.1", "known_error": "In our tests against HSE06 with spin–orbit coupling, r²SCAN's mean masses were 8% off for the electrons of 12 semiconductors and 13% off for the holes of nine, which were mostly too light."}, "notes": ["A carrier's mass is the harmonic mean over directions.", "The distance to the next band is the least at one k-point, among the states within 0.1 eV of the edge.", "The remaining notes are on the crystal's structure and ground state.", "The gap in r²SCAN is typically 20 to 30% too narrow, by our tests."], "structure": {"cell": {"a": 12.328, "b": 5.71, "c": 7.073}, "sites": [["Ba", "4c", 0.1004, 0.25, 0.0769], ["Y", "4c", 0.2079, 0.25, 0.6198], ["Y", "4c", 0.4255, 0.25, 0.8994], ["Zn", "4c", 0.3497, 0.25, 0.3087], ["O", "4c", 0.3993, 0.25, 0.5738], ["O", "8d", 0.0657, 0.5029, 0.6659], ["O", "8d", 0.2249, 0.4984, 0.358]], "relaxed_in": "r²SCAN", "starting_structure": "a measured one from the Crystallography Open Database"}, "values": {"electron_mass_mₑ": 1.2, "electron_masses_by_direction_mₑ": {"along b": 0.84, "along c": 0.99, "along a": 4.0}, "electron_density_of_states_mass_mₑ": 1.3, "effective_density_of_conduction_states_at_300_K_per_cm3": 3.6e+19, "conduction_bottom_at": "Γ", "distance_to_the_next_conduction_band_eV": 0.0, "hole_mass_mₑ": 1.1, "hole_masses_by_direction_mₑ": {"along b": 0.61, "along a": 0.98, "along c": 11}, "hole_density_of_states_mass_mₑ": 1.8, "effective_density_of_valence_states_at_300_K_per_cm3": 6e+19, "valence_top_at": "Γ", "distance_to_the_next_valence_band_eV": 0.0}, "ground_state": {"method": "r²SCAN", "program": "dft", "energy_above_hull_meV_per_atom": 1, "magnetic_order": "none"}, "run_times": {"this_property": ["r²SCAN single point with band energies, 6 runs (36 atoms, 24 k-points): from 14 s (bands at 28 k-points) to 57 s (bands at 320 k-points) on 16 vCPUs (AMD EPYC), summing to 4.0 min.", "r²SCAN single point with band energies (36 atoms, 24 k-points, bands at 1 k-point): 23 s on 4 vCPUs (AMD EPYC).", "BoltzTraP2, band interpolation and Boltzmann transport (36 atoms, 6 bands, 435 irreducible k-points): 11 s on 4 vCPUs (AMD EPYC).", "Together these used 66 vCPU-minutes."]}}